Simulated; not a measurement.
{"defect": "F in place of O", "place": "2.4 Å from the electrode's outer plane at interface 1", "stack": "amorphous SiO₂ between Ru(0001) electrodes with 1.1 more O per nm²", "series": ["F in place of O, in a stack of amorphous SiO₂ between Ru(0001) electrodes with 1.1 more O per nm², by its depth", "Impurities in place of O at interface 1, in a stack of amorphous SiO₂ between Ru(0001) electrodes with 1.1 more O per nm², by the element", "F in place of O at the interface, for amorphous SiO₂ between electrodes, by the electrode"], "model": "The clean cell has 185 atoms and an area of 95 Å², with sides of 9.8 and 9.8 Å. It repeats the electrode and the oxide with no vacuum, so it's a shorted capacitor with two interfaces, whose outer planes of metal are 21.1 Å apart. The electrode is 5 atomic planes of hcp Ru(0001). It has r²SCAN's lattice. The oxide has 1 O atom beyond its formula for each interface. The learned potential PET-MAD melted the oxide and cooled it over 19 ps to its bulk's density, with springs that kept the electrode whole, the silica fully bonded and the layers from mixing. r²SCAN took the lowest of 2 such stacks, tried 14 local disturbances on it (none of the last round lowered it by over 0.06 eV), and relaxed its atoms and period. A later switch of two bonds lowered it by 0.7 eV, and is included. It is one model, and a real interface has many structures. A barrier comes from a straight line through the oxide's inner potentials, extended towards the metal, though in a glass they can bend. ", "method": "Plane-wave PAW DFT, with waves that fade out about a cutoff of 510 eV and end at 561, a shifted 2×2×1 k-mesh and 0.2 eV of Gaussian smearing, extrapolated to none. The meta-GGA r²SCAN relaxed all the atoms. The screened hybrid HSE06, the meta-GGA LAK and the GGA PBEsol are single points on its structures. Each functional's last run had a search for lower electronic states, and a free spin unless a note says otherwise. A hybrid gives the oxide the widest gap of these, and is the least suited to the metal. The learned potential PET-MAD relaxed 14 starts at this site. r²SCAN relaxed 3 of the resulting forms. Before r²SCAN's lowest form was chosen, another learned potential relaxed 64 distortions of the best so far, which gave no new form to try. The lattice is the clean stack's. Every formation energy includes r²SCAN's step to a 4×4×1 mesh, which is −0.05 eV. The oxide's band edges are its bulk's in the same functional, lined up by the potential at its inner atoms. A glass's lie in the tails of its bands. The cell is neutral, so any charge on the defect comes from the electrodes, whose Fermi level sets it. Every value is for this cell's 10.5 × 10¹³ defects per cm², with no correction to a lone defect. Inside the oxide that density favours smaller charges, lowers a positive defect's levels and raises a negative one's. No value has vibrations or temperature.", "known_errors": "Against 10 measured barriers for electrons, in stacks with stoichiometric interfaces, HSE06 was 1.34 eV off on average (42% of their size), mostly too low. That failed our check, as it did no better between like cases than predicting no change. Against 8 measured barriers for electrons, in stacks with oxidised interfaces, HSE06 was 0.80 eV off on average (25% of their size), mostly too low. That failed our check, as it did no better between like cases than predicting no change. A defect's shift of the barrier had the measured sign in 9 of 9 cases in HSE06, as a median over sites, though 7 of those medians were under 0.1 eV. No formation energy or size of a shift was checked. Where this model's barriers differ from a real gate's, a defect inside the oxide can take another charge there, and its energy differs by about its charge times that. In r²SCAN, doubling the cell's area (at one k-point) lowered the formation energies of charged defects inside the oxide by 0.07 to 0.21 eV in HfO₂ (four cases, averaging 3.5% of their mean size) and by 0.4 to 0.5 eV in SiO₂ (three, 23%). It moved two in amorphous Al₂O₃ by −0.1 and +0.7 eV, the second of which had rebuilt the small cell's glass, and two at an interface by up to 0.06 eV. A harder search, from other random starts, agreed within 0.02 eV in 22 of 23 sampled cases, and lowered one O vacancy in a glass by 1.4 eV (23%). Both used only PET-MAD. Further starts from another learned potential lowered 5 of 50 cases by over 0.1 eV, by a median of 0.4 eV (19%) and up to 4.8, and the method says whether this case had those. No search annealed, so a lower form can still be missed, above all in a glass.", "notes": ["With a free spin HSE06 makes a false magnet of this electrode (0.32 μB on its average atom), so its values here have no spin."], "conventions": "A formation energy exchanges atoms with F₂ molecules and O₂ molecules. Edges and peaks count from the Fermi level, and the near atoms' places from the defect, with z rising through the oxide from interface 1 to 2. The barrier runs from the Fermi level to the oxide's conduction edge. The bands' shift fades towards a far electrode because the two are shorted. The barrier's shift follows that of the bands back to the nearer interface, and a positive one raises the electrode's effective work function. A peak is one in the density of Kohn–Sham states on the oxide's atoms near the defect, between −5 and +2.8 eV, and isn't a charge transition level. An orbital of both spins that lay wholly on those atoms would count as two states.", "the_site_in_the_clean_stack_in_r²SCAN": [{"atom": "O181", "bonds_angstrom": ["Si 1.61", "Ru 1.99"], "bader_charge": -1.39}], "formation_energy_eV": {"HSE06": -0.84, "LAK": -0.83, "r²SCAN": -0.74, "PBEsol": -0.51}, "electron_barrier_of_the_clean_interface_eV": {"HSE06": 3.34, "LAK": 2.76, "r²SCAN": 3.07, "PBEsol": 2.79}, "shift_of_that_barrier_eV": {"HSE06": -0.48, "LAK": -0.47, "r²SCAN": -0.45, "PBEsol": -0.41}, "agreement_of_the_functionals": {"formation_energy": "the same sign in all, with a spread of 0.33 eV, or 45% of its mean size", "shift_of_the_barrier": "the same sign in all, with a spread of 0.07 eV, or 15% of its mean size"}, "relaxed_structure": {"r²SCAN": {"bonds_angstrom": {"F186": {"Si127": 1.61, "Ru71": 2.41}}, "largest_move_of_a_host_atom_angstrom": {"within 5 Å": 0.18, "beyond": 0.12}, "near_atoms_angstrom": {"F186": [0.0, 0.0, 0.0], "Si127": [-0.05, 1.53, 0.52], "Ru71": [0.15, -0.19, -2.4], "O139": [1.42, 1.78, 1.15], "O184": [-1.28, 1.58, 1.54], "O165": [-0.36, 2.5, -0.72], "Ru74": [-1.68, 1.83, -2.41], "Ru75": [-2.49, -0.8, -2.42], "Ru70": [0.89, 2.47, -2.43], "Ru72": [-0.59, -2.75, -2.41], "Ru67": [2.83, 0.51, -2.41], "Ru68": [2.05, -2.09, -2.41], "Si122": [2.34, 1.74, 2.47], "O178": [-0.17, -0.63, 3.98], "Si104": [-2.47, 2.28, 2.37], "O88": [3.43, 0.53, 2.42], "O86": [1.27, 1.7, 3.7]}}}, "electrons": {"HSE06": {"oxide_edges_nearest_the_defect_in_the_clean_stack_eV": {"valence": -4.13, "conduction": 3.34}, "those_edges_as_the_layer_of_defects_shifts_them_eV": {"valence": -4.49, "conduction": 2.98}, "peaks_that_it_adds_in_that_gap": "none found", "bader_electrons_gained_by_the_electrode": 0.48, "bader_charges": {"F186": -0.88, "Si127": 3.34, "Ru71": 0.07}, "their_changes_from_the_clean_stack": {"Si127": 0.02, "Ru71": -0.21}, "shift_of_the_oxide's_bands_eV_by_distance_from_that_interface": {"6 Å": -0.37, "8 Å": -0.31, "11 Å": -0.25, "14 Å": -0.16, "17 Å": -0.09}}, "LAK": {"oxide_edges_nearest_the_defect_in_the_clean_stack_eV": {"valence": -3.46, "conduction": 2.76}, "those_edges_as_the_layer_of_defects_shifts_them_eV": {"valence": -3.82, "conduction": 2.4}, "peaks_that_it_adds_in_that_gap": "none found", "bader_electrons_gained_by_the_electrode": 0.48, "bader_charges": {"F186": -0.89, "Si127": 3.38, "Ru71": 0.06}, "their_changes_from_the_clean_stack": {"Si127": 0.02, "Ru71": -0.23}, "spin_on_the_near_atoms_muB": 0.0, "shift_of_the_oxide's_bands_eV_by_distance_from_that_interface": {"6 Å": -0.36, "8 Å": -0.31, "11 Å": -0.24, "14 Å": -0.16, "17 Å": -0.09}}, "r²SCAN": {"oxide_edges_nearest_the_defect_in_the_clean_stack_eV": {"valence": -3.3, "conduction": 3.07}, "those_edges_as_the_layer_of_defects_shifts_them_eV": {"valence": -3.64, "conduction": 2.72}, "peaks_that_it_adds_in_that_gap": "none found", "bader_electrons_gained_by_the_electrode": 0.47, "bader_charges": {"F186": -0.88, "Si127": 3.36, "Ru71": 0.07}, "their_changes_from_the_clean_stack": {"Si127": 0.02, "Ru71": -0.21}, "spin_on_the_near_atoms_muB": 0.0, "shift_of_the_oxide's_bands_eV_by_distance_from_that_interface": {"6 Å": -0.35, "8 Å": -0.29, "11 Å": -0.23, "14 Å": -0.15, "17 Å": -0.09}}, "PBEsol": {"oxide_edges_nearest_the_defect_in_the_clean_stack_eV": {"valence": -2.85, "conduction": 2.78}, "those_edges_as_the_layer_of_defects_shifts_them_eV": {"valence": -3.16, "conduction": 2.47}, "peaks_that_it_adds_in_that_gap": "none found", "bader_electrons_gained_by_the_electrode": 0.43, "bader_charges": {"F186": -0.85, "Si127": 3.27, "Ru71": 0.07}, "their_changes_from_the_clean_stack": {"Si127": 0.02, "Ru71": -0.19}, "spin_on_the_near_atoms_muB": 0.0, "shift_of_the_oxide's_bands_eV_by_distance_from_that_interface": {"6 Å": -0.32, "8 Å": -0.27, "11 Å": -0.22, "14 Å": -0.14, "17 Å": -0.08}}}, "run_times": ["search of the defect's forms with the learned potential PET-MAD (185 atoms): 137 s on 16 vCPUs (AMD EPYC).", "relaxation with r²SCAN, 4 runs (185 atoms): 105 to 163 s each on 16 vCPUs (AMD EPYC).", "single point with r²SCAN, 4 runs (185 atoms): 195 to 908 s each on 16 vCPUs (AMD EPYC, Intel Xeon).", "relaxations with a learned potential, and not DFT (185 atoms): 10 s on one shared H100.", "single point with HSE06, 2 runs (185 atoms): 45 to 1,002 s each on one H200.", "single point with HSE06 (185 atoms): 47 s on one H100.", "single point with LAK, 2 runs (185 atoms): 747 to 1,159 s each on 16 vCPUs (AMD EPYC).", "single point with PBEsol, 2 runs (185 atoms): 274 to 349 s each on 16 vCPUs (AMD EPYC)."]}